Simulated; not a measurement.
{"formula": "MnCoGa", "space_group": "I4mm", "property": "magnetic ground state among collinear orders", "method": {"name": "r²SCAN", "program": "dft", "known_error": "On metals of V to Ni other than oxides and halides in our tests, it told rightly whether a magnet has a net moment or is an antiferromagnet in 82 of 96, made strong magnets' net moments 14% too large on average, and gave moments to 13 of 22 that have no magnetic order. Its competing phases and elements may have used any of our builds. Put on one zero, their energies agreed within 0.13 meV per atom in nine of ten, but about one magnetic run in fifty ended in another state."}, "notes": ["The moments are spins alone, and a site's is that within a sphere whose radius is about 0.4 of its atom's shortest bond.", "The polarisation is averaged over about 0.1 eV.", "r²SCAN can give a metal moments that are too large, or that the real one lacks, and can choose the wrong order.", "r²SCAN's large moments on Mn made several metals' volumes over 5% too large in our tests."], "caution": "Some of these results are doubtful; see the notes after them.", "values": {"magnetic_order": "ferromagnetic", "kind_of_order_is_decided_in_this_method": true, "net_moment_μB_per_formula_unit": 5.0, "magnetisation_T": 1.52, "site_moments_μB": {"Mn": 3.54, "Co": 1.58, "Ga": -0.07}, "spin_polarisation_at_fermi_level_percent": 100, "whole_band_gap_of_the_insulating_spin_eV": 0.7, "list_of_orders": [{"order": "parallel spins", "energy_meV_per_magnetic_atom": 0}, {"order": "spins opposed in none of the Co–Mn pairs at 2.53 Å and all at 2.81 Å", "energy_meV_per_magnetic_atom": 61}, {"order": "spins opposed in 1/4 of the Co–Mn pairs at 2.53 Å and none at 2.81 Å", "energy_meV_per_magnetic_atom": 127}, {"order": "spins opposed in half of the Co–Mn pairs at 2.53 Å and half at 2.81 Å (1.0 to 1.3 μB on Co)", "energy_meV_per_magnetic_atom": 189}, {"order": "spins opposed in all of the Co–Mn pairs at 2.53 Å and none at 2.81 Å (0.6 μB on Co)", "energy_meV_per_magnetic_atom": 336}]}, "structure": {"cell": {"a": 3.045, "c": 8.286}, "sites": [["Mn", "2a", 0, 0, 0], ["Co", "2a", 0, 0, 0.3393], ["Ga", "2a", 0, 0, 0.6824]], "relaxed_in": "r²SCAN", "starting_structure": "a calculated one from the Alexandria database"}, "ground_state": {"method": "r²SCAN", "program": "dft", "energy_above_hull_meV_per_atom": 0}, "notes_on_the_results": {"notes": ["By their coarse meshes of k-points, the list's energies can be several meV off.", "This is the lowest state found from ten collinear starts. The list's distances and energies, per Mn or Co atom, are from rougher runs with fewer k-points, on the structure relaxed from parallel spins. With the two compared states relaxed and with the full k-points, the best other state lies 53 meV per Mn or Co atom higher. The list leaves out further states, from +215 up.", "It is a half-metal, with its gap in the minority spin."]}}